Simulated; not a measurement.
{"formula": "Ba2AcSbO6", "space_group": "R-3", "property": "relaxed structure and formation energy", "method": {"name": "r²SCAN", "program": "dft", "known_error": "On oxides and halides in our tests, it missed measured formation enthalpies by 0.07 eV per atom and volumes by 1% on average."}, "notes": ["A learned potential took the relaxation's first steps, and DFT finished it. No distortion of lower symmetry was looked for, except any that an order of spins or orbitals brings, so the crystal may be unstable against one.", "The values with spin–orbit coupling rest on a further run, with no atom moved. All the others leave it out.", "The hull is built from a list of measured and predicted phases of these elements, in the same method. Most of those were relaxed by a learned potential and then loosely by DFT, which in a few left the potential's cell as it was.", "Through its 9 O, Ba shares faces with 1 Ac and 1 Sb, edges with 6 Ba, 3 Ac and 3 Sb, and corners with 6 Ba. Through its 6 O, Ac shares faces with 2 Ba, edges with 6 Ba, and corners with 6 Sb. Through its 6 O, Sb shares faces with 2 Ba, edges with 6 Ba, and corners with 6 Ac.", "The formation energy is relative to bcc Ba, fcc Ac, rhombohedral Sb and O₂ molecules.", "Actinium has no stable isotope, so this crystal is radioactive.", "The gap in r²SCAN is typically 20 to 30% too narrow, by our tests.", "With spin–orbit coupling a gap in r²SCAN is usually too narrow, so it needn't be nearer the real one than the gap without."], "caution": "Some of these results are doubtful; see the notes after them.", "structure": {"cell": {"a": 6.241, "c": 14.925}, "sites": [["Ba", "6c", 0, 0, 0.2542], ["Ac", "3a", 0, 0, 0], ["Sb", "3b", 0, 0, 0.5], ["O", "18f", 0.0391, 0.4569, 0.244]], "relaxed_in": "r²SCAN", "before_relaxation": {"source": "a guess, made by putting other elements into another crystal's structure, and relaxing or resizing it with learned potentials", "space_group": "R-3", "cell": {"a": 6.216, "c": 14.983}, "sites": [["Ba", "6c", 0, 0, 0.2527], ["Ac", "3a", 0, 0, 0], ["Sb", "3b", 0, 0, 0.5], ["O", "18f", 0.0359, 0.4608, 0.2438]]}}, "values": {"formation_energy_eV_per_atom": -2.812, "energy_above_hull_meV_per_atom": 0, "cohesive_energy_eV_per_atom": 5.53, "band_gap_eV": 4.53, "gap_is_direct": false, "least_direct_gap_eV": 4.75, "density_g_per_cm3": 7.12, "volume_Å3_per_atom": 16.78, "magnetic_order": "none", "formation_energy_with_spin_orbit_eV_per_atom": -2.808, "band_gap_with_spin_orbit_eV": 4.41, "least_direct_gap_with_spin_orbit_eV": 4.76, "dimensions_of_bonding": 3, "is_polar": false, "nearest_neighbours_Å": {"Sb–O": 2.0, "Ac–O": 2.45, "Ba–O": 2.74}, "neighbours": {"Ba": "9 O (3 at 2.74, 3 at 3.00 and 3 at 3.20 Å) [3 more O at 3.52 Å]", "Ac": "6 O at 2.45 Å [AcO₆ octahedron, angles 87 to 93°]", "Sb": "6 O at 2.00 Å [SbO₆ octahedron]", "O": "1 Sb at 2.00 Å, 1 Ac at 2.45 Å and 3 Ba (1 at 2.74, 1 at 3.00 and 1 at 3.20 Å)"}, "shortest_distances_of_other_pairs_Å": {"Ba–Sb": 3.67, "Ba–Ac": 3.79}, "lowest_mixture_of_other_formulas": [{"formula": "Ba5Sb2O10", "space_group": "Cmc2_1", "share_of_atoms": 0.68, "formation_energy_eV_per_atom": -2.533, "structure_is_by_analogy": true}, {"formula": "Ac3SbO7", "space_group": "Cmcm", "share_of_atoms": 0.22, "formation_energy_eV_per_atom": -3.108, "structure_is_by_analogy": true}, {"formula": "Ac2O3", "space_group": "P-3m1", "share_of_atoms": 0.1, "formation_energy_eV_per_atom": -3.6, "structure_is_from": "the Materials Project"}], "energy_above_that_mixture_meV_per_atom": -46}, "notes_on_the_results": {"notes": ["Learned potentials relaxed some other structures of this formula and put them higher, and DFT didn't calculate them, so one may still be lower. The nearest is in space group Fm-3m, and is estimated to lie about 20 meV per atom higher.", "The relaxed crystal is itself among the listed phases, one built by analogy with a form of Ba₂LaSbO₆.", "No moments survive from a start with parallel spins.", "The band gap is indirect, from a point near k = (0.33, 0.24, 0.81) to Γ. The least direct gap lies at Γ. Here k is in the reciprocal axes of the conventional cell."]}, "run_times": {"relaxation_and_ground_state": ["The learned potential PET-MAD, first guess at the structure, which DFT may not use (10 atoms): 19 s on 4 vCPUs (AMD EPYC).", "r²SCAN single point, 3 runs (10 atoms): from 8 s (50 k-points) to 35 s (4×4×4 k-mesh, spin-polarised) on 4 vCPUs (Intel Xeon), summing to 59 s.", "r²SCAN relaxation (10 atoms, 4×4×4 k-mesh, 6 steps): 59 s on 4 vCPUs (Intel Xeon).", "r²SCAN single point with band energies, 2 runs (10 atoms, 4×4×4 k-mesh): 15 s (bands at 18 k-points) and 28 s (bands at 81 k-points) on 4 vCPUs (Intel Xeon).", "r²SCAN+SOC single point with band energies, 2 runs (10 atoms, 50 k-points): 11 s (bands at 9 k-points) and 50 s (with a search for the band edges over many further k-points) on 16 vCPUs (AMD EPYC).", "Together these used 28 vCPU-minutes."]}}